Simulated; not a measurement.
{"formula": "NaBa4Sb3O12", "space_group": "Im-3m", "property": "relaxed structure and ground state", "method": {"name": "revPBE+D3", "program": "dft", "in_general": "The crystal is relaxed with density functional theory in a plane-wave PAW code, using revPBE+D3, with spin. That is revPBE, a GGA functional, with the D3(BJ) correction for dispersion forces. DFT starts from a learned potential's guess (PET-MAD or PET-OMat) where that lies near the starting structure, and from the starting structure too where the guess goes far. A few collinear magnetic orders are tried wherever a moment survives, and the relaxation keeps the starting symmetry unless such an order lowers it. All this is at 0 K, for perfectly ordered crystals, without zero-point energy, spin–orbit coupling or a Hubbard U."}, "structure": {"cell": {"a": 8.339}, "sites": [["Na", "2a", 0, 0, 0], ["Ba", "8c", 0.25, 0.25, 0.25], ["Sb", "6b", 0, 0.5, 0.5], ["O", "12d", 0.25, 0, 0.5], ["O", "12e", 0.2711, 0, 0]], "relaxed_in": "revPBE+D3", "starting_structure": "a measured one from the Crystallography Open Database", "before_relaxation": {"space_group": "Im-3m", "cell": {"a": 8.279}, "sites": [["Na", "2a", 0, 0, 0], ["Ba", "8c", 0.25, 0.25, 0.25], ["Sb", "6b", 0, 0.5, 0.5], ["O", "12d", 0.25, 0, 0.5], ["O", "12e", 0.2714, 0, 0]]}}, "values": {"volume_Å3_per_atom": 14.49, "density_g_per_cm3": 6.47, "formation_energy_eV_per_atom": -2.159, "band_gap_eV": 1.84, "magnetic_order": "none"}, "measured": ["Measured at 298 K: a = 8.279 Å (Reis and Jacobson, Acta Crystallographica C, 1993; COD 2001366). The relaxed volume is 2.2% larger. In the measured cell, the relaxed fractional coordinates put every atom within 0.01 Å of its measured place."], "notes_on_the_results": {"notes": ["Relaxed NaBa₄Sb₃O₁₂: space group Im-3m, 20 atoms in the primitive cell, 14.49 Å³ per atom, 6.47 g/cm³", "Neighbours: Na has 6 O at 2.26 Å [NaO₆ octahedron]. Ba has 12 O at 2.95 Å [BaO₁₂ cuboctahedron]. Sb has 6 O (2 at 1.91 and 4 at 2.08 Å) [SbO₆ octahedron]. O1 has 2 Sb at 2.08 Å (180° apart) and 4 Ba at 2.95 Å. O2 has 1 Sb at 1.91 Å, 1 Na at 2.26 Å and 4 Ba at 2.95 Å. The shortest Na–Ba distance is 3.61 Å and Ba–Sb 3.61 Å.", "Formation energy: −2.159 eV per atom, from bcc Na (space group Im-3m), bcc Ba (space group Im-3m), rhombohedral Sb (space group R-3m) and O₂ molecules.", "Magnetism: no moments survive from a start with parallel spins.", "Band gap (revPBE+D3): 1.84 eV. Whether it is direct is left open, since the calculated cell is nearly 4 copies of a smaller one, whose bands it folds together."]}, "run_times": {"this_calculation": ["revPBE+D3 single point, 2 runs (20 atoms): 7 s (5×5×5 k-mesh) and 10 s (32 k-points, spin-polarised) on 4 vCPUs (AMD EPYC).", "revPBE+D3 relaxation (20 atoms, 32 k-points, 5 steps): 34 s on 4 vCPUs (Intel Xeon).", "revPBE+D3 single point with band energies, 2 runs (20 atoms, 32 k-points): 7 s (bands at 4 k-points) and 15 s (bands at 20 k-points) on 4 vCPUs (Intel Xeon).", "s-dftd3, D3 dispersion energies at several volumes (20 atoms): 1 s on 4 vCPUs (AMD EPYC).", "Together these used 4.9 vCPU-minutes."]}}